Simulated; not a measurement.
{"formula": "MgHf2Zn3", "space_group": "P4/mmm", "property": "electric field gradients and quadrupole couplings", "method": {"name": "r²SCAN", "program": "dft", "known_error": "In our tests on 74 crystals, 83 quadrupole couplings of various elements lay typically 10% from the measured ones, and within 25% four times in five, though small ones can be far off."}, "notes": ["The gradients are for atoms at rest. Vzz is the tensor's principal value of largest size. A coupling is the size of eQVzz/h, for the isotope's tabulated quadrupole moment Q (Stone, IAEA, INDC(NDS)-0833, 2021). A site's number counts its element's sites in the structure's order.", "Spin–orbit coupling is left out, which can move the gradients at and beside Hf. In our tests it moved some heavy elements' by next to nothing, and Bi's in Bi₂Se₃ by over half."], "caution": "Some of these results are doubtful; see the notes after them.", "values": {"sites": {"Mg": {"Vzz_1e21_V_per_m2": 0.16, "asymmetry": 0.0, "isotope": "25Mg", "quadrupole_coupling_size_MHz": 0.754, "highest_NQR_line_MHz": 0.226}, "Hf": {"Vzz_1e21_V_per_m2": 7.24, "asymmetry": 0.0, "isotope": "177Hf", "quadrupole_coupling_size_MHz": 590, "highest_NQR_line_MHz": 126}, "Zn1": {"Vzz_1e21_V_per_m2": -4.07, "asymmetry": 0.0, "Vzz_axis": "along c", "isotope": "67Zn", "quadrupole_coupling_size_MHz": 12.0, "highest_NQR_line_MHz": 3.6}, "Zn2": {"Vzz_1e21_V_per_m2": -0.8, "asymmetry": 0.0, "Vzz_axis": "along c", "isotope": "67Zn", "quadrupole_coupling_size_MHz": 2.36, "highest_NQR_line_MHz": 0.709}}}, "structure": {"cell": {"a": 3.06, "c": 11.201}, "sites": [["Mg", "1a", 0, 0, 0], ["Hf", "2g", 0, 0, 0.3301], ["Zn", "1d", 0.5, 0.5, 0.5], ["Zn", "2h", 0.5, 0.5, 0.161]], "relaxed_in": "r²SCAN", "starting_structure": "a calculated one from the Alexandria database"}, "ground_state": {"method": "r²SCAN", "program": "dft", "energy_above_hull_meV_per_atom": 57, "magnetic_order": "none"}, "notes_on_the_results": {"notes": ["At Mg and Hf, a coarser mesh of k-points may change the gradient by up to a quarter, or by 0.04 × 10²¹ V/m² where it is small."]}, "run_times": {"this_property": ["r²SCAN single point with electric field gradients (6 atoms, 3,610 k-points): 10 s on 16 vCPUs (AMD EPYC).", "r²SCAN single point with electric field gradients (6 atoms, 1,800 k-points): 26 s on 4 vCPUs (AMD EPYC).", "Together these used 4.4 vCPU-minutes."]}}